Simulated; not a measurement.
{"formula": "InAlO3", "space_group": "Pnma", "property": "Bader charges", "method": {"name": "r²SCAN, with Bader's analysis of the density", "program": "our DFT code", "known_error": "In our tests on over 100 crystals, our DFT code's and VASP's mean charges of an element differed by 0.01 e in the median, and by about 0.3 e at most, in perchlorates, where our DFT code's match a calculation with all the electrons."}, "notes": ["A Bader charge is not an oxidation state: in a salt it's usually smaller, and in an alloy it also counts how the atoms share the space.", "Our own script averages the atoms' charges, and gives any maximum of the density on a bond between two like atoms of a non-metal or metalloid to those atoms.", "The remaining notes are on the crystal's structure and ground state.", "The gap in r²SCAN is typically 20 to 30% too narrow, by our tests."], "caution": "The crystal's structure or ground state is in some doubt; see the notes after the results.", "values": {"mean_charges_e": {"In": 1.98, "Al": 2.59, "O": -1.52}, "mean_basin_volumes_Å3": {"In": 11.0, "Al": 3.2, "O": 11.6}}, "structure": {"cell": {"a": 5.243, "b": 7.387, "c": 5.054}, "sites": [["In", "4c", 0.0562, 0.25, 0.4817], ["Al", "4a", 0, 0, 0], ["O", "4c", 0.4557, 0.25, 0.6113], ["O", "8d", 0.2006, 0.5587, 0.6973]], "relaxed_in": "r²SCAN", "starting_structure": "a calculated one from the Open Quantum Materials Database"}, "ground_state": {"method": "r²SCAN", "program": "our DFT code", "energy_above_hull_meV_per_atom": 47, "magnetic_order": "none"}, "notes_on_the_results": {"notes": ["The remaining notes are on the crystal's structure and ground state.", "Another structure of this formula, one from the Materials Project in space group P6_3/mmc, lies 15 meV per atom below the crystal."]}, "run_times": {"this_property": ["Our DFT code, r²SCAN single point with Bader charges (20 atoms, 200 k-points): 22 s on 4 vCPUs (AMD EPYC)."]}}